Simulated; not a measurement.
{"formula": "Cs2KSb", "space_group": "P6_3/mmc", "property": "Bader charges", "method": {"name": "r²SCAN+rVV10, with Bader's analysis of the density", "program": "our DFT code", "known_error": "In our tests on over 100 crystals, our DFT code's and VASP's mean charges of an element differed by 0.01 e in the median, and by about 0.3 e at most, in perchlorates, where our DFT code's match a calculation with all the electrons."}, "notes": ["A Bader charge is not an oxidation state: in a salt it's usually smaller, and in an alloy it also counts how the atoms share the space.", "Our own script averages the atoms' charges, and gives any maximum of the density on a bond between two like atoms of a non-metal or metalloid to those atoms.", "The values leave out spin–orbit coupling.", "The remaining notes are on the crystal's structure and ground state.", "Without spin–orbit coupling, a narrow gap in r²SCAN+rVV10 of a compound of Sb, Te, Hg or Tl can be too wide as well as too narrow."], "structure": {"cell": {"a": 6.186, "c": 11.891}, "sites": [["Cs", "4f", "1/3", "2/3", 0.5846], ["K", "2b", 0, 0, 0.25], ["Sb", "2c", "1/3", "2/3", 0.25]], "relaxed_in": "r²SCAN+rVV10", "starting_structure": "a calculated one, made by putting other elements into a structure from the Materials Project or the Crystallography Open Database and relaxing it with the learned potential PET-OMat"}, "values": {"mean_charges_e": {"Cs": 0.63, "K": 0.71, "Sb": -1.96}, "mean_basin_volumes_Å3": {"Cs": 45.1, "K": 27.3, "Sb": 73.7}}, "ground_state": {"method": "r²SCAN+rVV10", "program": "our DFT code", "energy_above_hull_meV_per_atom": 13, "magnetic_order": "none"}, "notes_on_the_results": {"notes": ["The basins leave out 3% of the cell, where the density is under 0.001 electrons per bohr³."]}, "run_times": {"this_property": ["Our DFT code, r²SCAN+rVV10 single point with Bader charges (8 atoms, 144 k-points): 22 s on 4 vCPUs (Intel Xeon)."]}}